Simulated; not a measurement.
{"formula": "MnSeO4", "space_group": "Pnma", "property": "pair of antisites", "of": {"defect": "O and Se on each other's sites", "charge": 0}, "method": {"name": "r²SCAN+U (U = 1.7 eV on Mn) supercell, relaxed in a fixed cell", "program": "dft", "known_error": "It wasn't checked against measurement; in our tests larger cells changed it by up to 0.52 eV, and may change it by more where the two atoms aren't neighbours or leave their sites."}, "notes": ["Two nearby atoms of unlike elements, from among O and Se, were exchanged in an antiferromagnetic supercell of 96 atoms that repeats every 11.6 Å, and all atoms were relaxed in the fixed cell.", "Only the neutral defect was calculated, though in a crystal with a gap a charged one may cost less.", "An element's sites are numbered in the order in which the structure lists them.", "The remaining notes are on the crystal's structure and ground state.", "In our tests on oxides of divalent Mn or Ni, the gap in r²SCAN with a U was mostly too narrow, by up to 1.8 eV.", "r²SCAN+U can choose the wrong magnetic order, or give one to a crystal that really has none."], "caution": "Some of these results are doubtful; see the notes after them.", "structure": {"cell": {"a": 9.292, "b": 7.007, "c": 4.998}, "sites": [["Mn", "4a", 0, 0, 0], ["Se", "4c", 0.181, 0.25, 0.4815], ["O", "4c", 0.1236, 0.25, 0.7954], ["O", "4c", 0.3603, 0.25, 0.4575], ["O", "8d", 0.1263, 0.0541, 0.3363]], "relaxed_in": "r²SCAN+U (U = 1.7 eV on Mn)", "starting_structure": "a measured one from the Crystallography Open Database"}, "values": {"energy_to_exchange_two_nearby_atoms_eV": 6.8}, "ground_state": {"method": "r²SCAN+U", "program": "dft", "energy_above_hull_meV_per_atom": 61, "magnetic_order": "antiferromagnetic"}, "notes_on_the_results": {"notes": ["The cheapest pair that stays exchanged is O3–Se (1.63 Å), whose exchange takes 6.80 eV.", "The mean distance to the atoms that were nearest to each site goes from 1.63 to 1.96 Å with Se on O3's site (1 O) and from 1.65 to 1.83 Å with O on Se's site (3 O and 1 Se, which end at 1.37 to 2.45 Å). Those atoms are each site's nearest before the swap, and needn't be so afterwards. The distances that shorten by 0.4 Å or more, to under 3.6 Å, are 1 O–Se from 2.64 to 1.73 Å, 1 Mn–O from 3.59 to 2.31 Å, 2 Mn–Se from 3.57 to 3.11 Å, 1 Mn–O from 3.44 to 2.66 Å, 1 Mn–Se from 4.74 to 3.40 Å, 1 Mn–O from 3.54 to 2.88 Å and 11 more, which may include new bonds. In all, 1 Mn, 3 O and 1 Se move by 0.7 to 1.1 Å.", "The crystal's gap in r²SCAN+U is 2.57 eV, and the swap leaves 2.0 electrons in it, about 0.4 eV above the valence band, and 2.0 empty states in it, about 2.1 eV above the valence band.", "With a U, electrons can settle in several states. Those beside the swap weren't fully searched, and no start moved an electron between atoms, so a lower state may have been missed.", "A learned potential (PET-OMat) gave DFT its first guesses, and found no other low minimum by pushing the atoms around this pair, leaving aside any in which it goes back. Also relaxed: O1–Se (3.47 Å), 2.66 eV higher. O1–Se (1.66 Å) doesn't count, since on relaxing one of the two atoms goes back to its own site. But the exchange of O1–Se (1.66 Å) then leaves another defect, with an atom of O 1.3 Å from the nearest O site. That takes only about 3.0 eV, on the relaxation's k-points and with no further check, so the crystal may disorder more easily than its swap suggests. A further pair was relaxed only with that potential, which puts O2–Se (1.67 Å) higher, though it can misrank them. The relaxation kept any symmetry that the pair has, which may be all that stops its atoms from going back."]}, "run_times": {"this_property": ["The learned potential PET-OMat, relaxations of a supercell with an antisite pair, 2 runs (96 atoms): 1.7 min (1 defect position) and 3.6 min (3 defect positions) on 16 vCPUs (AMD EPYC).", "r²SCAN+U relaxation in a fixed cell, 5 runs (96 atoms, 4 k-points, spin-polarised): from 76 s (7 steps) to 13 min (40 steps) on 16 vCPUs (Intel Xeon), summing to 24 min.", "r²SCAN+U single point, 3 runs (spin-polarised): from 15 s (24 atoms, 64 k-points) to 3.0 min (96 atoms, 16 k-points) on 16 vCPUs (Intel Xeon), summing to 5.8 min.", "r²SCAN+U single point (24 atoms, 16 k-points, spin-polarised): 39 s on 4 vCPUs (Intel Xeon).", "Together these used 9.5 vCPU-hours.", "Its runs, timed or not, include those on the perfect crystal."]}}